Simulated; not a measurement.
{"formula": "Mn3OF6", "space_group": "P1", "property": "magnetic ground state among collinear orders", "method": {"name": "r²SCAN+U (U = 1.7 eV on Mn)", "program": "dft", "known_error": "On oxides and halides with a U in our tests, it told rightly whether a magnet has a net moment or is an antiferromagnet in 158 of 184, missed measured ordered moments by 0.3 μB on average, and gave an order to 10 of 11 that really have none. Its competing phases and elements may have used any of our builds. Put on one zero, their energies agreed within 0.13 meV per atom in nine of ten, but about one magnetic run in fifty ended in another state."}, "notes": ["The moments are spins alone, and a site's is that within a sphere whose radius is about 0.4 of its atom's shortest bond.", "A label such as Mn1 counts that element's sites, in the structure's order.", "In our tests on five chlorides and bromides, the gap in r²SCAN with a U was up to 1.5 eV too narrow. We have tested no fluoride, whose gap may be several eV too narrow."], "caution": "Some of these results are doubtful; see the notes after them.", "structure": {"cell": {"a": 4.726, "b": 10.107, "c": 11.422, "alpha": 65.75, "beta": 79.21, "gamma": 90.03}, "sites": [["Mn", "1a", 0, 0, 0], ["Mn", "1a", 0.0052, 0.7835, 0.8651], ["Mn", "1a", 0.1604, 0.1243, 0.7076], ["Mn", "1a", 0.2825, 0.4667, 0.5681], ["Mn", "1a", 0.3212, 0.3215, 0.3351], ["Mn", "1a", 0.4248, 0.6864, 0.1456], ["Mn", "1a", 0.4618, 0.4989, 0.0077], ["Mn", "1a", 0.6057, 0.2942, 0.8546], ["Mn", "1a", 0.6237, 0.634, 0.6867], ["Mn", "1a", 0.6984, 0.9787, 0.5426], ["Mn", "1a", 0.826, 0.8213, 0.3297], ["Mn", "1a", 0.9069, 0.1873, 0.1409], ["O", "1a", 0.4496, 0.4607, 0.7062], ["O", "1a", 0.6565, 0.6583, 0.0048], ["O", "1a", 0.806, 0.1648, 0.998], ["O", "1a", 0.9076, 0.9891, 0.8501], ["F", "1a", 0.053, 0.2146, 0.2724], ["F", "1a", 0.1069, 0.4256, 0.4502], ["F", "1a", 0.1581, 0.0128, 0.1358], ["F", "1a", 0.1624, 0.7148, 0.2751], ["F", "1a", 0.165, 0.5143, 0.1345], ["F", "1a", 0.2228, 0.8264, 0.0097], ["F", "1a", 0.2516, 0.3357, 1.0025], ["F", "1a", 0.3037, 0.6437, 0.8313], ["F", "1a", 0.3629, 0.1333, 0.8544], ["F", "1a", 0.3839, 0.9655, 0.7027], ["F", "1a", 0.4466, 0.2743, 0.5896], ["F", "1a", 0.4677, 0.8231, 0.557], ["F", "1a", 0.4937, 0.1384, 0.44], ["F", "1a", 0.5557, 0.6357, 0.4521], ["F", "1a", 0.5645, 0.521, 0.2671], ["F", "1a", 0.6528, 0.0202, 0.2667], ["F", "1a", 0.6218, 0.3342, 0.1515], ["F", "1a", 0.7104, 0.8334, 0.1496], ["F", "1a", 0.7542, 0.484, 0.8716], ["F", "1a", 0.828, 0.7885, 0.7089], ["F", "1a", 0.9415, 0.1023, 0.5692], ["F", "1a", 0.9607, 0.2911, 0.7141], ["F", "1a", 0.9812, 0.9115, 0.4439], ["F", "1a", 0.9824, 0.5993, 0.5975]], "relaxed_in": "r²SCAN+U (U = 1.7 eV on Mn)", "starting_structure": "a calculated one from the Materials Project"}, "values": {"magnetic_order": "ferromagnetic", "kind_of_order_is_decided_in_this_method": false, "net_moment_μB_per_formula_unit": 13.0, "magnetisation_T": 1.24, "site_moments_μB": {"Mn1": 3.4, "Mn2": 4.12, "Mn3": 3.36, "Mn4": 3.46, "Mn5": 4.14, "Mn6": 3.41, "Mn7": 3.36, "Mn8": 3.98, "Mn9": 3.47, "Mn10": 3.35, "Mn11": 4.18, "Mn12": 3.46, "O1": -0.15, "O2": -0.08, "O3": -0.08, "O4": -0.08, "F1": 0.03, "F3": 0.05, "F4": 0.03, "F5": 0.06, "F8": 0.06, "F9": 0.1, "F10": 0.04, "F11": 0.03, "F13": 0.08, "F14": 0.06, "F15": 0.04, "F16": 0.05, "F17": 0.1, "F18": 0.1, "F19": 0.05, "F20": 0.05, "F21": 0.03, "F22": 0.04, "F23": 0.04, "F24": 0.03}, "list_of_orders": [{"order": "parallel spins", "energy_meV_per_magnetic_atom": 0}, {"order": "spins opposed in none of the Mn1–Mn3 pairs at 2.99 Å, none of the Mn1–Mn2 pairs at 3.15 Å, none of the Mn5–Mn7 pairs at 3.35 Å, none of the Mn1–Mn11 pairs at 3.37 Å, all of the Mn10–Mn11 pairs at 3.38 Å, none of the Mn12–Mn8 pairs at 3.57 Å, none of the Mn2–Mn9 pairs at 3.69 Å and none of the Mn12–Mn7 pairs at 3.70 Å", "energy_meV_per_magnetic_atom": 0.4}, {"order": "spins opposed in none of the Mn1–Mn3 pairs at 2.99 Å, none of the Mn1–Mn2 pairs at 3.15 Å, none of the Mn5–Mn7 pairs at 3.35 Å, all of the Mn1–Mn11 pairs at 3.37 Å, none of the Mn10–Mn11 pairs at 3.38 Å, none of the Mn12–Mn8 pairs at 3.57 Å, none of the Mn2–Mn9 pairs at 3.69 Å and none of the Mn12–Mn7 pairs at 3.70 Å", "energy_meV_per_magnetic_atom": 1.3}, {"order": "spins opposed in all of the Mn1–Mn3 pairs at 2.99 Å, all of the Mn1–Mn2 pairs at 3.15 Å, none of the Mn5–Mn7 pairs at 3.35 Å, none of the Mn1–Mn11 pairs at 3.37 Å, none of the Mn10–Mn11 pairs at 3.38 Å, all of the Mn12–Mn8 pairs at 3.57 Å, all of the Mn2–Mn9 pairs at 3.69 Å and all of the Mn12–Mn7 pairs at 3.70 Å", "energy_meV_per_magnetic_atom": 38}]}, "ground_state": {"method": "r²SCAN+U", "program": "dft", "energy_above_hull_meV_per_atom": 76}, "notes_on_the_results": {"notes": ["By their coarse meshes of k-points, the list's energies can be several meV off.", "The magnetic order is undecided, since the lowest states are too close to rank with confidence. One of them has opposed spins and no net moment, and the values are for another. The pairs that F bridges at over 140° are Mn–F–Mn at 3.78 to 4.03 Å (141 to 177°).", "No state is clearly lower than this one, of those found from 53 collinear starts. The list's distances and energies, per Mn, are from rougher runs with fewer k-points, on the structure relaxed from parallel spins. With the two compared states relaxed and with the full k-points, the best other state lies 0.7 meV per Mn lower. That is so slight that parallel spins are shown by convention. The gap depends on the order: in r²SCAN+U and on the same k-points, another state, with opposed spins and no net moment, has a gap that is 0.06 eV wider. The list leaves out further states, from +4.0 up.", "The electrons with a U may settle in several states, and this is the lowest that a search found in this cell."]}}